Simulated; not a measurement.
{"property": "adsorption energy", "adsorbate": "H2O", "adsorbate_name": "water", "adsorbate_formula": "H2O", "surface": "bare NiAl(110)", "series": ["Adsorption of the hydrides of C, N, O and F on bare NiAl(110), changing the element", "Adsorption of the hydrides of group 16 on bare NiAl(110), changing the element", "Adsorption of water and the alcohols, ROH, on bare NiAl(110), changing the group R", "Adsorption of OHx on bare NiAl(110), changing the number of H", "Adsorption of oxidants on bare NiAl(110), changing the oxidant", "Adsorption of H2O on bare silicides and aluminides, changing the compound"], "definition": "The energy of the slab with one adsorbate, less those of the relaxed clean slab and the free adsorbate, so that a negative one means binding. It has no zero-point, thermal or spin–orbit term.", "method": "Plane-wave PAW DFT, with a dipole correction and Gaussian smearing of 0.2 eV, extrapolated to none. r²SCAN+rVV10 relaxed the slabs at a cutoff of 570 eV with a shifted 2×2 mesh, and their energies are single points with a Γ-centred 3×3 mesh. rev-vdW-DF2, vdW-DF2 and RPBE each relaxed the lowest structure and its references again, with no search of its own (so a looser form may be lower in it) and with the slab scaled to its own lattice, at 510 eV (570 for vdW-DF2). The free adsorbate is in a box, at Γ with 0.01 eV of smearing. The DFT code's cutoffs are the middle of a smooth edge, and its single points have its search for lower electronic states. The slab's runs have no spin.", "slab": "The slab was cut from the bulk crystal, with 4 atomic layers. The lowest 2 are held at the bulk's places. Its cell has 32 Ni and 32 Al, and one adsorbate on one side, which is 1.08 per nm².", "search": "The learned potential PET-MAD with D3 and another learned potential proposed poses from 208 starts and 24 further moves. DFT took a few steps in 10 trials, and went on to relax 4. The search was for the whole molecule, and didn't look for its reactions, whose products may lie much lower. Starts were put in contact, so a barrier may lie between the gas and a structure here.", "known_errors": "Against 16 measured energies of NH₃ and small organic molecules on Cu, Ag, Au and Pt, r²SCAN+rVV10 failed our check. It missed them by 0.22 eV on average (31% of their mean), always binding too strongly, and changes between like cases by 0.22 eV (42%). The other methods' errors in the energies were 11% in rev-vdW-DF2, 34% in vdW-DF2 and 55% in RPBE (4 cases). Against the RPA on its own structures, on Cu, Ru, Mo and TiN, r²SCAN+rVV10 bound molecules more strongly by 0.42 eV on average (44%, in 38 cases), and atoms and radicals by 0.45 eV (12%, in 17). rev-vdW-DF2 did so by 21% and 13%. In 70 random cases, two searches that were at least as thorough as this one differed by over 0.05 eV in five (by up to 1.2 eV, or about 50%), and in a sixth only one of them found a minimum with the molecule whole. So a lower structure is missed in a few per cent or more. In 25 cases, 1.3 to 2 times the area moved the energy by 0.02 eV on average (1%), and 0.19 at most. On ten metallic faces two more held layers moved CO's and O's energies by 0.06 eV on average (2%), and by 0.13 at most.", "adsorption_energy_eV": {"r²SCAN+rVV10": -0.64, "rev-vdW-DF2": -0.55, "vdW-DF2": -0.37, "RPBE": -0.22}, "agreement": "The 4 functionals agree on the sign. They span 0.42 eV, or 66% of r²SCAN+rVV10's value.", "in_r²SCAN+rVV10": {"geometry": {"about": "A bond here is a distance within 0.4 Å of the sum of two covalent radii, or 0.3 Å with H.", "binding": "Its O is bonded to 1 Al of the surface.", "bonds_to_the_surface": {"adsorbate O (which had bonds to 2 H) to surface Al": {"ang": [2.04], "bond_index_ICOBI": [0.29]}}, "height_of_its_lowest_O_over_the_outermost_Al_and_Ni_ang": 2.27, "its_most_changed_bonds_free_and_adsorbed_ang": {"O–H": [[0.96, 0.971], [0.96, 0.971]]}, "angles_free_and_adsorbed_deg": {"at its bonded O": [[104.4], [107.5]]}, "largest_move_in_the_slab_but_for_H_ang": {"Al": 0.14}, "shortest_distance_to_its_periodic_images_ang": 8.65}, "parts_of_the_energy_eV": {"straining_the_slab": 0.05, "straining_the_adsorbate": 0.02, "joining_the_two_in_those_shapes": -0.71}, "rVV10's_term_within_the_whole_eV": -0.12, "bader_charges_e": {"net_on_the_adsorbate's_atoms": -0.08, "at_its_closest_bonds_before_and_after": {"adsorbate O (which had bonds to 2 H)": [-1.14, -1.3], "surface Al": [1.51, 1.83]}}, "dipole_of_the_free_adsorbate_debye": 1.84, "work_function_clean_and_covered_eV": [4.87, 4.11], "vibrations": {"about": "Harmonic and unscaled. The slab is fixed but for atoms bonded to the adsorbate (unless 6.5 or more times as heavy as their partner), so some modes are partly the slab's. The zero-point change is with all of it fixed. The adsorbed list has only modes with over 12% of their kinetic energy on the adsorbate. Modes against the surface are rough, and those under 100 cm⁻¹ aren't listed.", "free_per_cm": [3914, 3808, 1639], "adsorbed_per_cm": [3724, 3620, 1580, 611, 502, 340, 159, 154, 103], "change_of_zero_point_energy_on_adsorption_eV": 0.08}, "other_relaxed_structures": [{"binding": "Its O is bonded to 1 Al of the surface.", "closest_bonds": ["adsorbate O (which had bonds to 2 H) to surface Al, 2.05 Å"], "energy_from_the_same_zero_eV": -0.6}], "structure": {"about": "In Å, from the slab's nearest atom, with z along the outward normal.", "cell_ang": [[11.43, 0.0, 0.0], [-5.715, 8.082, 0.0], [0.0, 0.0, 23.0]], "adsorbate": ["O -0.08 0.00 2.03", "H -0.59 0.77 2.32", "H -0.56 -0.79 2.33"], "nearest_atoms_of_the_slab": ["Al 0.00 0.00 0.00", "Ni -1.45 2.02 -0.35", "Ni -1.45 -2.02 -0.35", "Ni 1.42 -2.02 -0.35", "Ni 1.42 2.02 -0.35", "Al -2.89 0.00 -0.17", "Al 2.86 0.00 -0.15", "Al -0.01 -4.03 -0.13", "Al -0.02 4.03 -0.13", "Ni -1.42 0.00 -2.23"]}}, "as_the_other_functionals_relaxed_it": {"rev-vdW-DF2": {"lattice_longer_by_percent": 0.8, "bond_from_its_O_to_Al_ang": 2.07}, "vdW-DF2": {"lattice_longer_by_percent": 2.8, "bond_from_its_O_to_Al_ang": 2.15}, "RPBE": {"lattice_longer_by_percent": 2.1, "bond_from_its_O_to_Al_ang": 2.17}}, "orbital_levels_from_the_vacuum_eV": {"about": "An empty level within 1.2 eV of the vacuum is left out.", "r²SCAN+rVV10": {"free_adsorbate": {"highest_filled": -7.59}}}, "runs_below": "They are those on the slab with its adsorbate, and any that ran out of memory. The references' had like inputs, and are left out with their warnings. The first steps were stopped after six on purpose, which the DFT code can call a failure.", "run_times": ["relaxations with a learned potential, and not DFT (67 atoms): 21 s on one shared H100.", "search for poses with the learned potential PET-MAD-S 1.6.0 and D3 (67 atoms): 672 s on 16 vCPUs (AMD EPYC).", "r²SCAN+rVV10 first steps from several poses in the DFT code, 3 runs (67 atoms): 265 to 487 s each on 8 vCPUs (AMD EPYC).", "r²SCAN+rVV10 relaxation, 3 runs (67 atoms): 35 to 153 s each on 8 vCPUs (AMD EPYC).", "r²SCAN+rVV10 forces at displaced structures, for vibrations, in the DFT code (67 atoms): 866 s on 8 vCPUs (AMD EPYC).", "r²SCAN+rVV10 single point, 2 runs (67 atoms): 193 to 418 s each on 8 vCPUs (AMD EPYC).", "rev-vdW-DF2 relaxation (67 atoms): 69 s on 8 vCPUs (AMD EPYC).", "rev-vdW-DF2 single point (67 atoms): 55 s on 8 vCPUs (AMD EPYC).", "vdW-DF2 relaxation (67 atoms): 193 s on 8 vCPUs (AMD EPYC).", "vdW-DF2 single point (67 atoms): 75 s on 8 vCPUs (AMD EPYC).", "RPBE relaxation (67 atoms): 61 s on 8 vCPUs (AMD EPYC).", "RPBE single point (67 atoms): 46 s on 8 vCPUs (AMD EPYC)."]}